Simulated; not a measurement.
{"formula": "Sc3CoRh2", "space_group": "P-3m1", "property": "Bader charges", "method": {"name": "r²SCAN, with Bader's analysis of the density", "program": "our DFT code", "known_error": "In our tests on over 100 crystals, our DFT code's and VASP's mean charges of an element differed by 0.01 e in the median, and by about 0.3 e at most, in perchlorates, where our DFT code's match a calculation with all the electrons."}, "notes": ["Sites are numbered by element in the order of the structure's list, and are given only where an element's atoms differ by 0.05 e or more.", "A Bader charge is not an oxidation state: in a salt it's usually smaller, and in an alloy it also counts how the atoms share the space.", "Our own script averages the atoms' charges, and gives any maximum of the density on a bond between two like atoms of a non-metal or metalloid to those atoms.", "Electrons between the atoms, as in an electride, count as an atom's unless the density has a maximum there.", "The remaining notes are on the crystal's structure and ground state.", "r²SCAN puts the magnetic metals Cr, Fe and Co too low in energy beside many of their compounds, so one that has been made can seem unstable, most of all where that element is among its competing phases.", "r²SCAN can give a metal moments that are too large, or that the real one lacks, and can choose the wrong order."], "caution": "The crystal's structure or ground state is in some doubt; see the notes after the results.", "structure": {"cell": {"a": 4.514, "c": 11.076}, "sites": [["Sc", "2c", 0, 0, 0.2474], ["Sc", "2d", "1/3", "2/3", 0.0825], ["Sc", "2d", "1/3", "2/3", 0.5854], ["Co", "2d", "1/3", "2/3", 0.833], ["Rh", "1a", 0, 0, 0], ["Rh", "1b", 0, 0, 0.5], ["Rh", "2d", "1/3", "2/3", 0.3324]], "relaxed_in": "r²SCAN", "starting_structure": "a calculated one from the Alexandria database"}, "values": {"mean_charges_e": {"Sc": 1.53, "Co": -1.05, "Rh": -1.77}, "charges_of_unlike_sites_e": {"Rh1": -1.98, "Rh2": -1.56, "Rh3": -1.77}, "mean_basin_volumes_Å3": {"Sc": 10.3, "Co": 18.8, "Rh": 24.0}}, "ground_state": {"method": "r²SCAN", "program": "our DFT code", "energy_above_hull_meV_per_atom": 7, "magnetic_order": "antiferromagnetic"}, "notes_on_the_results": {"notes": ["The remaining notes are on the crystal's structure and ground state.", "Another structure of this formula, one from Alexandria in space group P4/mmm, lies 7 meV per atom below the crystal."]}, "run_times": {"this_property": ["Our DFT code, r²SCAN single point with Bader charges (24 atoms, 240 k-points, spin-polarised): 2.3 min on 16 vCPUs (Intel Xeon)."]}}